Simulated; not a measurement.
{"material": "amorphous Si₈₈B₁₂ oxynitride with 51% N", "family": "silicate glasses and oxynitrides", "design": {"base": "Si", "second": "B", "second_percent": 12, "third": null, "third_percent": 0, "fourth": null, "fourth_percent": 0, "nitrogen": 51}, "nominal_atomic_percent": {"B": 4.71, "N": 30.97, "O": 29.75, "Si": 34.57}, "method": "The learned potential PET-MAD-S 1.6 cooled 6 melts of about 99 atoms (starting temperature 3700 to 4400 K) at 100 to 120 K/ps, with its pressure corrected to DFT's, to 45% of their starting temperature, and then to 300 K in a few ps. r²SCAN+rVV10 then relaxed each glass's atoms and volume at 0 K. Springs kept the hot anions from pairing. So fast a quench leaves more disorder than a real glass has, and the composition may really crystallise or unmix. VASP then calculated the cells in r²SCAN+rVV10 at one k-point, without spin. A cell counts as relaxed if no force is over 0.15 eV/Å. A learned potential proposes how the ions follow a strain or a field, and directions in which it slides are pinned. That can leave one cell's modulus a fifth too high. The moduli are Voigt's averages, an upper bound. Neighbours are counted within 1.32 times the cation's usual distance to its three nearest anions, and their means are over the cations. The mean bond length averages each kind of bond's median. The formation energy is from the elements' crystals and molecules, whose runs had their own cutoff and k-meshes, with no correction. The electrons' responses are plain r²SCAN's. The spectrum is VASP's, of independent electrons on a 2×2×2 mesh, with the empty bands raised by HSE06's shift. Tauc's line is fitted where α is 30,000 to 200,000 per cm, and no gap is given where it ends well below the cells' lowest transitions. The index is at 633 nm, from ε∞ in a finite field, with that spectrum's dispersion.", "check_against_measurements": {"summary": "Against measurements on dense films and bulk glasses of oxides and oxynitrides, this method's mean error, and its root-mean-square error in a change, were: density 1% low and 5% (45 cases); Young's modulus 18% low and 21% (29 cases); index 1% high and 3% (34 cases); dielectric constant κ 3% low and 37% (76 cases); Tauc gap 13% low and 23% (31 cases, and 1 with no value). Over amorphous materials of all sorts, they were 1% high and 2% for 50 bond lengths, and 1% high and 13% for 53 coordination numbers. No formation energy or thermal conductivity was compared.", "properties": {"density": {"bar": "met", "least_change_taken_as_resolved": "12%"}, "Young's modulus": {"bar": "missed, with an error in a change of 21% (23% among films), against a bar of 11% and 64% for predicting no change", "least_change_taken_as_resolved": "26%"}, "refractive index": {"bar": "missed, with an error in a change of 4.1% among films, against a bar of 3.5% and 19% for predicting no change", "least_change_taken_as_resolved": "7%"}, "dielectric constant κ": {"bar": "missed, with an error in a change of 37% (45% among films), against a bar of 15% and 90% for predicting no change", "least_change_taken_as_resolved": "57%"}, "Tauc gap": {"bar": "missed, with an error in a change of 23%, against a bar of 9% and 39% for predicting no change", "least_change_taken_as_resolved": "26%"}, "mean bond length": {"bar": "missed, with an error in a change of 2.7% among films, against a bar of 2% and 22% for predicting no change", "least_change_taken_as_resolved": "4%"}, "mean coordination number": {"bar": "missed, with an error in a change of 13% (15% among films), against a bar of 10% and 69% for predicting no change", "least_change_taken_as_resolved": "17%"}}}, "caution": "Some of these results are doubtful; see the notes after them.", "density_g_per_cm3": {"mean": 2.649, "standard_error": 0.029, "cells": 6}, "youngs_modulus_gpa": {"mean": 151.166, "standard_error": 5.78, "cells": 6}, "refractive_index": {"mean": 1.76, "standard_error": 0.008, "cells": 3}, "static_dielectric_constant": {"mean": 5.923, "standard_error": 0.098, "cells": 3}, "tauc_gap_ev": {"mean": 5.276, "standard_error": 0.16, "cells": 3}, "mean_coordination": {"mean": 3.871, "standard_error": 0.027, "cells": 6}, "mean_bond_length_angstrom": {"mean": 1.667, "standard_error": 0.003, "cells": 6}, "formation_energy_ev_per_atom": {"mean": -1.846, "standard_error": 0.021, "cells": 6}, "reuss_lower_bound_on_youngs_modulus_gpa": 143.221, "neighbours": {"B": {"N": {"number": 2.036, "median_distance_angstrom": 1.46}, "O": {"number": 0.893, "median_distance_angstrom": 1.38}}, "N": {"B": {"number": 0.31, "median_distance_angstrom": 1.46}, "Si": {"number": 2.641, "median_distance_angstrom": 1.732}}, "O": {"B": {"number": 0.142, "median_distance_angstrom": 1.38}, "Si": {"number": 1.898, "median_distance_angstrom": 1.629}}, "Si": {"N": {"number": 2.371, "median_distance_angstrom": 1.732}, "O": {"number": 1.629, "median_distance_angstrom": 1.629}}}, "spectrum": {"note": "Near and below the gap it includes the defect states that so fast a quench leaves.", "photon_energy_ev": [4.3, 4.8, 5.3, 5.8, 6.3, 6.8, 7.3, 7.8, 8.3], "epsilon_2": [0.024, 0.058, 0.1, 0.173, 0.393, 0.672, 1.073, 1.37, 1.815]}, "notes_on_the_results": {"known_limit": "Over the 6 cells of amorphous Si₈₈B₁₂ oxynitride with 51% N, 4 of the 28 B atoms have only two neighbours. The learned potential's fast quench often leaves such atoms, so boron's coordination here, and the properties that depend on it, needn't be a real glass's.", "remarks": ["Cell 4 gave no response to a field. Its gap in r²SCAN is under 0.25 eV, which is too narrow for a finite field.", "HSE06's highest filled and lowest empty levels at Γ, which may be a defect's, lie 3.98, 4.47, 4.86, 0.11 eV apart in the cells. It puts the six levels on each side of the gap 0.90 eV further apart, on average, than r²SCAN does.", "Tauc's line is fitted to the cells' mean r²SCAN spectrum of independent electrons, raised by that much, where α is 30,000 to 200,000 cm⁻¹. α first reaches 10,000 cm⁻¹ at 5.35 eV and 100,000 cm⁻¹ at 6.75 eV, in the mean spectrum without one cell whose r²SCAN gap is under 1 eV and under half of the widest cell's.", "The cells' own indices are 1.762, 1.774, 1.746, and those cells' mean density is 2.676 g/cm³."]}, "run_times": ["melt and quench on the learned potential PET-MAD-S 1.6 (with VASP's single points, to correct its pressure), 6 runs (97 to 102 atoms): 3,672 to 15,979 s each on 4 vCPUs (AMD EPYC, Intel Xeon).", "r²SCAN+rVV10 relaxation in VASP, 6 runs (97 to 102 atoms): 264 to 6,288 s each on 16 vCPUs (AMD EPYC, Intel Xeon).", "r²SCAN response to a field in VASP, 3 runs (97 to 102 atoms): 1,034 to 1,412 s each on 16 vCPUs (AMD EPYC).", "r²SCAN+rVV10 force constants in VASP, 3 runs (97 to 102 atoms): 454 to 587 s each on 16 vCPUs (AMD EPYC).", "r²SCAN+rVV10 elastic constants in VASP, 6 runs (97 to 102 atoms): 550 to 10,022 s each on 16 vCPUs (AMD EPYC, Intel Xeon).", "HSE06 levels in VASP, 4 runs (97 to 102 atoms): 95 to 1,918 s each on 16 vCPUs (AMD EPYC, Intel Xeon).", "r²SCAN optical spectrum in VASP, 4 runs (97 to 102 atoms): 485 to 1,687 s each on 16 vCPUs (AMD EPYC).", "r²SCAN response to a field in VASP, with no result: 289 s on 16 vCPUs (Intel Xeon)."]}